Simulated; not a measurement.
{"formula": "Cs2AgBiCl6", "space_group": "Fm-3m", "property": "Seebeck coefficient against doping and temperature", "of": {"carriers": "electrons"}, "method": {"name": "Boltzmann equation at a constant relaxation time, on HSE06's bands with spin–orbit coupling, as our own script fitted them to its levels and r²SCAN's", "program": "The DFT code and BoltzTraP2 26.3.1", "known_error": "In our only tests with gaps over 1 eV in r²SCAN, on three oxides and TiCoSb, whose gaps reach 2.2 eV, it fell short of all 14 measured coefficients, typically by a third."}, "notes": ["BoltzTraP2 interpolated the bands from 92 k-points that symmetry leaves distinct, and misses further points near the edges by about 1 meV.", "Each mass is that of one parabolic band with as many electrons and the same conductivity or Seebeck coefficient.", "While one sign of carrier conducts, the coefficient depends on how the relaxation time changes with energy, and not on its length. The second set of values has scattering in proportion to the density of states, which in doped crystals missed measurements by more, nearly always falling short, and sometimes had the wrong sign.", "The highest power factor is sought among the dopings of 10¹⁷ to 10²¹ per cm³ that give the coefficient the carriers' own sign, and leave the Fermi level within 0.5 eV of the gap.", "Doping only moves the Fermi level in the static crystal's bands, which is crude at 10²¹ per cm³. Phonon drag and polarons are left out, and whether the crystal can be so doped or so heated isn't calculated.", "The remaining notes are on the crystal's structure and ground state.", "r²SCAN+rVV10 puts Cu's and Ag's filled d levels too high, so such a compound's gap is typically 1 to 2 eV too narrow, and can close.", "With spin–orbit coupling a gap in r²SCAN+rVV10 is usually too narrow, so it needn't be nearer the real one than the gap without."], "structure": {"cell": {"a": 10.719}, "sites": [["Cs", "8c", 0.25, 0.25, 0.25], ["Ag", "4a", 0, 0, 0], ["Bi", "4b", 0.5, 0.5, 0.5], ["Cl", "24e", 0.2486, 0, 0]], "relaxed_in": "r²SCAN+rVV10", "starting_structure": "a measured one from the Crystallography Open Database"}, "values": {"net_doping_per_cm3": [1e+18, 1e+19, 1e+20, 1e+21], "seebeck_coefficient_microvolt_per_K": {"300 K": [-533, -342, -180, -51], "600 K": [-650, -452, -260, -83], "900 K": [-692, -493, -296, -101]}, "seebeck_coefficient_with_scattering_by_density_of_states_microvolt_per_K": {"300 K": [-396, -207, -77, -22], "600 K": [-540, -344, -165, -42], "900 K": [-613, -415, -224, -61]}, "conductivity_over_relaxation_time_1e18_per_ohm_m_s": {"300 K": [0.04, 0.39, 3.7, 26], "600 K": [0.031, 0.31, 3.0, 22], "900 K": [0.024, 0.24, 2.3, 18]}, "fermi_level_above_the_conduction_band_bottom_eV": {"300 K": [-0.08, -0.01, 0.06, 0.19], "600 K": [-0.24, -0.12, 0.0, 0.18], "900 K": [-0.43, -0.25, -0.07, 0.15]}, "conductivity_mass_in_electron_masses": {"300 K": [0.71, 0.72, 0.76, 1.1], "600 K": [0.91, 0.91, 0.95, 1.3], "900 K": [1.2, 1.2, 1.2, 1.6]}, "seebeck_mass_in_electron_masses": {"300 K": [1.4, 1.4, 1.7, 1.7], "600 K": [1.7, 1.7, 1.7, 1.5], "900 K": [1.5, 1.5, 1.5, 1.2]}, "highest_power_factor_over_relaxation_time_1e10_W_per_m_K2_s": {"300 K": 13, "600 K": 25, "900 K": 27}, "doping_at_that_power_factor_per_cm3": {"300 K": 2e+20, "600 K": 3e+20, "900 K": 4e+20}, "seebeck_coefficient_at_that_power_factor_microvolt_per_K": {"300 K": -130, "600 K": -173, "900 K": -190}, "gap_of_these_bands_eV": 2.26}, "ground_state": {"method": "r²SCAN+rVV10", "program": "dft", "energy_above_hull_meV_per_atom": 0, "magnetic_order": "none"}, "notes_on_the_results": {"notes": ["The bands are r²SCAN's, corrected by a fit to HSE06's own levels at 35 k-points. Near the edges the fit misses a point that is left out of it by about 1 meV, on average.", "The bands have a gap of 2.26 eV, against a gap of 1.71 eV in r²SCAN with spin–orbit coupling.", "Within 0.3 eV of their bottom, the conduction bands have minima at Γ (one valley) and at L (4 valleys, 0.05 eV higher). Valleys with a barrier of under 15 meV between them count as one."]}, "run_times": {"this_property": ["r²SCAN single point, 2 runs (10 atoms): 6 s (3×3×3 k-mesh) and 7 s (5×5×5 k-mesh) on 4 vCPUs (Intel Xeon).", "r²SCAN single point with band energies, 2 runs (10 atoms, 3×3×3 k-mesh): 5 s (bands at 14 k-points) and 8 s (bands at 22 k-points) on 4 vCPUs (Intel Xeon).", "r²SCAN+SOC single point with band energies, 3 runs (10 atoms, 3×3×3 k-mesh): from 8 s (bands at 10 k-points) to 30 s (bands at 63 k-points) on 16 vCPUs (AMD EPYC), summing to 58 s.", "r²SCAN+SOC single point with band energies, 2 runs (10 atoms, 3×3×3 k-mesh): 13 s (bands at 4 k-points) and 14 s (bands at 3 k-points) on 4 vCPUs (AMD EPYC).", "Gaussian-process model of a hybrid's correction to the bands, 3 runs: 1 to 2 s each on 4 vCPUs (AMD EPYC), summing to 4 s.", "HSE06+SOC single point with band energies, 2 runs (10 atoms, 16 k-points, light settings): 61 s (bands at 14 k-points) and 77 s (bands at 18 k-points) on 16 vCPUs (AMD EPYC).", "BoltzTraP2, band interpolation and Boltzmann transport (10 atoms, 3 bands, 92 irreducible k-points): 3 s on 4 vCPUs (AMD EPYC).", "BoltzTraP2, band interpolation and search for valleys (10 atoms, 3 bands, 92 irreducible k-points): 2 s on 4 vCPUs (AMD EPYC).", "Together these used 56 vCPU-minutes."]}}